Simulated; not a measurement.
{"formula": "Mn9TiO20", "space_group": "C2/m", "property": "Bader charges", "method": {"name": "r²SCAN+U (U = 1.7 eV on Mn and 1.4 eV on Ti), with Bader's analysis of the density", "program": "our DFT code", "known_error": "In our tests on over 100 crystals, our DFT code's and VASP's mean charges of an element differed by 0.01 e in the median, and by about 0.3 e at most, in perchlorates, where our DFT code's match a calculation with all the electrons."}, "notes": ["Sites are numbered by element in the order of the structure's list, and are given only where an element's atoms differ by 0.05 e or more.", "A Bader charge is not an oxidation state: in a salt it's usually smaller, and in an alloy it also counts how the atoms share the space.", "Our own script averages the atoms' charges, and gives any maximum of the density on a bond between two like atoms of a non-metal or metalloid to those atoms.", "The remaining notes are on the crystal's structure and ground state.", "In our tests on oxides, the gap in r²SCAN with a U missed measured ones by 0.5 eV on average, and was about as often too wide as too narrow.", "r²SCAN+U can choose the wrong magnetic order, or give one to a crystal that really has none."], "caution": "The crystal's structure or ground state is in some doubt; see the notes after the results.", "structure": {"cell": {"a": 9.937, "b": 5.705, "c": 23.664, "beta": 97.82}, "sites": [["Mn", "4e", 0.25, 0.25, 0], ["Mn", "4i", 0.2041, 0, 0.1], ["Mn", "4i", 0.1993, 0, 0.6022], ["Mn", "4i", 0.4033, 0, 0.1993], ["Mn", "4i", 0.398, 0, 0.7014], ["Mn", "8j", 0.0505, 0.2498, 0.3978], ["Mn", "8j", 0.1535, 0.2502, 0.1993], ["Ti", "2a", 0, 0, 0], ["Ti", "2c", 0, 0, 0.5], ["O", "4i", 0.0462, 0, 0.6431], ["O", "4i", 0.0748, 0, 0.1525], ["O", "4i", 0.1309, 0, 0.4444], ["O", "4i", 0.1565, 0, 0.9583], ["O", "4i", 0.2503, 0, 0.2403], ["O", "4i", 0.2678, 0, 0.7538], ["O", "4i", 0.3312, 0, 0.0463], ["O", "4i", 0.3526, 0, 0.5611], ["O", "4i", 0.4435, 0, 0.8417], ["O", "4i", 0.4721, 0, 0.3509], ["O", "8j", 0.012, 0.2786, 0.246], ["O", "8j", 0.0921, 0.224, 0.5558], ["O", "8j", 0.1131, 0.2239, 0.0484], ["O", "8j", 0.1921, 0.2789, 0.3511], ["O", "8j", 0.2048, 0.2791, 0.8474]], "relaxed_in": "r²SCAN+U (U = 1.7 eV on Mn and 1.4 eV on Ti)", "starting_structure": "a calculated one from the Materials Project"}, "values": {"mean_charges_e": {"Mn": 1.98, "Ti": 2.37, "O": -1.01}, "charges_of_unlike_sites_e": {"O1": -0.99, "O2": -0.99, "O3": -1.06, "O4": -1.05, "O5": -0.99, "O6": -0.99, "O7": -1.0, "O8": -1.0, "O9": -0.99, "O10": -0.99, "O11": -0.99, "O12": -1.06, "O13": -1.05, "O14": -0.99, "O15": -0.99}, "mean_basin_volumes_Å3": {"Mn": 6.8, "Ti": 6.8, "O": 13.2}}, "ground_state": {"method": "r²SCAN+U", "program": "our DFT code", "energy_above_hull_meV_per_atom": 88, "magnetic_order": "ferromagnetic", "kind_of_order_is_decided_in_this_method": false}, "notes_on_the_results": {"notes": ["The remaining notes are on the crystal's structure and ground state.", "The magnetic order is undecided, since the lowest states are too close to rank with confidence."]}, "run_times": {"this_property": ["Our DFT code, r²SCAN+U single point with Bader charges (60 atoms, 98 k-points, spin-polarised): 7.8 min on 16 vCPUs (Intel Xeon)."]}}